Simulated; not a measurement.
{"formula": "Cs2Yb2BiP", "space_group": "P4mm", "property": "orbital make-up of the electronic states", "method": {"name": "r²SCAN+rVV10, with Löwdin's projections of the states", "program": "our DFT code", "known_error": "In our tests on 61 crystals, our DFT code and VASP agreed within 0.05 eV on a centre and 1 point on a share nine times in ten, but another choice of orbitals often changes a share by 10 to 60% of itself, and typically moves a centre by 0.1 eV, or by 0.3 for an early metal's d and 0.7 for a metal's p."}, "notes": ["Our DFT code projects the states on free atoms' orbitals, made orthogonal by Löwdin's method, and our own script averages over energy, so counts and shares are approximate.", "A shell's centre is the mean energy of the middle 80% of its filled states, over all its element's atoms, and its marks are the means around their 10% and 90% points. Its count includes its share of the bonds, so a formally empty shell has one too.", "Energies are from the valence-band top, and states are counted down to −12 eV, or −17 for Cs 5p, Yb 5d, Bi 6s, Bi 6p and P 3p. A shell may have gaps between its marks, so its centre is a mean and needn't be a level. Weight in a distant band can pull a mark far out, and the centre too.", "The shares of the highest filled and the lowest empty state are means over any states that are degenerate with them. Those within 0.3 eV can differ, since a flatter band nearby can outweigh that state.", "The empty d shell of Cs isn't projected on, so the other atoms' shares take in part of that weight.", "The d shell of Yb is wide enough to take in part of the neighbours' states, so its weight in the filled states can be too high.", "These states are calculated without spin–orbit coupling, which would split Bi 6p, Cs 5p and Yb 4f, and could mix or swap the make-up of the band edges.", "The remaining notes are on the crystal's structure and ground state.", "r²SCAN binds trivalent Yb too weakly, by about 0.6 eV for each Yb atom beyond its usual error, and divalent YbCl₂ by 0.4, in our tests against measurement.", "r²SCAN puts ytterbium's filled 4f states too high, so the real gap may be much wider than r²SCAN's."], "caution": "Some of these results are doubtful; see the notes after them.", "structure": {"cell": {"a": 5.16, "c": 8.598}, "sites": [["Cs", "1a", 0, 0, 0], ["Cs", "1b", 0.5, 0.5, 0.2554], ["Yb", "2c", 0.5, 0, 0.6553], ["Bi", "1a", 0, 0, 0.4414], ["P", "1b", 0.5, 0.5, 0.8012]], "relaxed_in": "r²SCAN+rVV10", "starting_structure": "a calculated one from the Open Quantum Materials Database"}, "values": {"filled_shells": {"Cs 5p": {"electrons_per_atom": 5.9, "centre_eV": -10.86, "lower_mark_eV": -11.4, "upper_mark_eV": -10.4}, "Yb 5d": {"electrons_per_atom": 1.5, "centre_eV": null, "lower_mark_eV": null, "upper_mark_eV": -1.5}, "Yb 4f": {"electrons_per_atom": 13.9, "centre_eV": -0.08, "lower_mark_eV": -0.1, "upper_mark_eV": 0.0}, "Bi 6s": {"electrons_per_atom": 1.6, "centre_eV": -10.8, "lower_mark_eV": -11.5, "upper_mark_eV": -9.9}, "Bi 6p": {"electrons_per_atom": 4.1, "centre_eV": -2.18, "lower_mark_eV": -3.3, "upper_mark_eV": -1.8}, "P 3p": {"electrons_per_atom": 4.2, "centre_eV": -2.56, "lower_mark_eV": -3.5, "upper_mark_eV": -2.0}}, "shares_within_0.3_eV_of_the_valence_band_top_percent": {"Yb 4f": 98, "Yb 5d": 1, "the rest": 1}, "shares_within_0.3_eV_of_the_conduction_band_bottom_percent": {"Yb 5d": 33, "Yb 4f": 4, "Bi 6p": 1, "P 3p": 1, "the rest": 61}, "shares_of_the_highest_filled_state_percent": {"Yb 4f": 98, "P 3p": 1, "Bi 6p": 1}, "shares_of_the_lowest_empty_state_percent": {"Yb 5d": 39, "Yb 4f": 3, "the rest": 59}}, "ground_state": {"method": "r²SCAN+rVV10", "program": "our DFT code", "energy_above_hull_meV_per_atom": 111, "magnetic_order": "none"}, "notes_on_the_results": {"notes": ["Part of Yb 5d lies far down, among the s bands, which pull its lower mark down to −10.6 eV, and can pull its centre too, which comes out at −3.95 eV, so neither is given as a value.", "The highest energy at which Cs 5p holds most of the states is −10.24 eV, and the next band begins 0.15 eV above that.", "The rest of the states lies in shells that aren't named, such as most elements' outer s, or in no orbital, as between the atoms. At the conduction-band bottom it is so large that the named shells are a poor description. Most metals' empty p shells aren't projected on, so their neighbours' counts and shares take in part of that weight.", "The remaining notes are on the crystal's structure and ground state.", "Spin–orbit coupling takes the ground state's density of states at the Fermi level from 0.00 to 10.47 per eV per atom."]}, "run_times": {"this_property": ["Our DFT code, r²SCAN+rVV10 single point with density of states (6 atoms, 196 k-points, 847-point k-mesh for the density of states): 43 s on 16 vCPUs (Intel Xeon)."]}}